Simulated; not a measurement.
{"formula": "Ca2ScHfO6", "space_group": "P2_1/c", "property": "Bader charges", "method": {"name": "r²SCAN, with Bader's analysis of the density", "program": "our DFT code", "known_error": "In our tests on over 100 crystals, our DFT code's and VASP's mean charges of an element differed by 0.01 e in the median, and by about 0.3 e at most, in perchlorates, where our DFT code's match a calculation with all the electrons."}, "notes": ["A Bader charge is not an oxidation state: in a salt it's usually smaller, and in an alloy it also counts how the atoms share the space.", "Our own script averages the atoms' charges, and gives any maximum of the density on a bond between two like atoms of a non-metal or metalloid to those atoms.", "Electrons between the atoms, as in an electride, count as an atom's unless the density has a maximum there.", "The values leave out spin–orbit coupling.", "The remaining notes are on the crystal's structure and ground state.", "r²SCAN can give a metal moments that are too large, or that the real one lacks, and can choose the wrong order."], "caution": "The crystal's structure or ground state is in some doubt; see the notes after the results.", "values": {"mean_charges_e": {"Ca": 1.6, "Sc": 2.1, "Hf": 2.66, "O": -1.33}, "mean_basin_volumes_Å3": {"Ca": 11.7, "Sc": 8.2, "Hf": 9.8, "O": 14.2}}, "structure": {"cell": {"a": 5.577, "b": 5.773, "c": 9.614, "beta": 125.04}, "sites": [["Ca", "4e", 0.2302, 0.0549, 0.7481], ["Sc", "2a", 0, 0, 0], ["Hf", "2d", 0.5, 0, 0.5], ["O", "4e", 0.1469, 0.2049, 0.4416], ["O", "4e", 0.2358, 0.7092, 0.4378], ["O", "4e", 0.3649, 0.0432, 0.2513]], "relaxed_in": "r²SCAN", "starting_structure": "a calculated one from the Alexandria database"}, "ground_state": {"method": "r²SCAN", "program": "our DFT code", "energy_above_hull_meV_per_atom": 113, "magnetic_order": "ferromagnetic", "kind_of_order_is_decided_in_this_method": false}, "notes_on_the_results": {"notes": ["The remaining notes are on the crystal's structure and ground state.", "The crystal's carriers and moments are those of holes in its anions' p bands. A functional without exact exchange spreads such holes too far, and so can a hybrid on the same symmetric structure. A real crystal would probably trap them, on single anions or in bonds between two, and not be a magnetic metal."]}, "run_times": {"this_property": ["Our DFT code, r²SCAN single point with Bader charges (20 atoms, 350 k-points, spin-polarised): 75 s on 16 vCPUs (AMD EPYC)."]}}